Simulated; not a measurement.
{"formula": "LuPO4", "space_group": "I4_1/amd", "property": "relaxed structure and ground state", "method": {"name": "LAK", "program": "VASP 6.6.1", "in_general": "The crystal is relaxed with density functional theory in VASP, a plane-wave PAW code, using LAK, a meta-GGA functional, with spin. DFT starts from a learned potential's guess (PET-MAD or PET-OMat) where that lies near the starting structure, and from the starting structure too where the guess goes far. A few collinear magnetic orders are tried wherever a moment survives, and the relaxation keeps the starting symmetry unless such an order lowers it. All this is at 0 K, for perfectly ordered crystals, without zero-point energy, spin–orbit coupling, a Hubbard U or long-range dispersion forces. VASP gives the energies, forces and stresses, and our own optimiser moves the atoms and the cell, with the stress corrected for the finite cutoff."}, "values": {"volume_Å3_per_atom": 11.64, "density_g_per_cm3": 6.42, "formation_energy_eV_per_atom": -3.269, "band_gap_eV": 6.8, "least_direct_gap_eV": 6.8, "magnetic_order": "none"}, "structure": {"origin_choice": 2, "cell": {"a": 6.83, "c": 5.989}, "sites": [["Lu", "4a", 0, 0.75, 0.125], ["P", "4b", 0, 0.25, 0.375], ["O", "16h", 0, 0.0743, 0.2139]], "relaxed_in": "LAK", "starting_structure": "a measured one from the Crystallography Open Database", "before_relaxation": {"space_group": "I4_1/amd", "origin_choice": 2, "cell": {"a": 6.79, "c": 5.956}, "sites": [["Lu", "4a", 0, 0.75, 0.125], ["P", "4b", 0, 0.25, 0.375], ["O", "16h", 0, 0.0723, 0.2163]]}}, "measured": ["Measured at 298 K: a = 6.790 Å and c = 5.956 Å (Patwe et al., American Mineralogist, 2009; COD 9013507). The relaxed volume is 1.7% larger. In the measured cell, the relaxed fractional coordinates put every atom within 0.02 Å of its measured place."], "notes_on_the_results": {"notes": ["Relaxed LuPO₄: space group I4_1/amd, 12 atoms in the primitive cell, 11.64 Å³ per atom, 6.42 g/cm³", "Neighbours: Lu has 8 O (4 at 2.28 and 4 at 2.36 Å) [distorted LuO₈ triangular dodecahedron]. P has 4 O at 1.54 Å. O has 1 P at 1.54 Å and 2 Lu at 2.28 and 2.36 Å. The shortest Lu–Lu distance is 3.73 Å.", "Formation energy: −3.269 eV per atom, from hcp Lu (space group P6_3/mmc, ferromagnetic in LAK, unlike the real metal), black P (space group Cmce; measured enthalpies usually start from red P or else from white P, which lies higher) and O₂ molecules.", "Magnetism: no moments survive from a start with parallel spins.", "Band gap (LAK): 6.80 eV, direct, at Γ."]}, "run_times": {"this_calculation": ["VASP, LAK single point, 2 runs (12 atoms): 3.4 min (32 k-points, spin-polarised, light settings) and 4.4 min (144 k-points) on 4 vCPUs (AMD EPYC).", "The learned potential PET-OMat, finite-difference Hessian to precondition DFT's relaxation (12 atoms): 8 s on 4 vCPUs (AMD EPYC).", "VASP, LAK relaxation (12 atoms, 32 k-points, 3 steps): 8.2 min on 4 vCPUs (AMD EPYC).", "VASP, LAK single point with band energies (12 atoms, 4×4×4 k-mesh, bands at 53 k-points): 7.9 min on 4 vCPUs (AMD EPYC).", "Together these used 96 vCPU-minutes."]}}